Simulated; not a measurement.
{"formula": "Cs3Ce2AcTe6", "space_group": "C2/m", "property": "effective masses", "method": {"name": "r²SCAN+rVV10 without spin–orbit coupling or phonons, as the bare bands' conductivity masses, averaged over each edge's carriers at 300 K", "program": "The DFT code and BoltzTraP2 26.3.1"}, "notes": ["A carrier's mass is the harmonic mean over directions.", "The distance to the next band is the least at one k-point, among the states within 0.1 eV of the edge.", "Spin–orbit coupling on its heavy atoms can change the masses markedly.", "The moments are held in their order, which a real crystal may have lost at 300 K. Another order, even of nearly the same energy, can halve or double a heavy mass.", "Values are capped at 50 mₑ. A heavier mass is only rough, and the interpolation's noise can make it far too light.", "Coordinates of k are in the reciprocal axes of the conventional cell.", "The remaining notes are on the crystal's structure and ground state.", "r²SCAN leaves the 4f electron of trivalent Ce at the Fermi level, which can make an insulator a metal. A partly filled 4f shell has several states in r²SCAN, and a calculation can end in one that is up to 0.1 eV per atom above the lowest.", "r²SCAN+rVV10 can choose the wrong magnetic order, or give one to a crystal that really has none."], "caution": "Some of these results are doubtful; see the notes after them.", "values": {"electron_mass_mₑ": 32, "electron_masses_by_direction_mₑ": {"along a": 22, "along b": 22, "normal to the ab plane": "over 50"}, "electron_density_of_states_mass_mₑ": 24, "effective_density_of_conduction_states_at_300_K_per_cm3": 3e+21, "conduction_bottom_at": "zone-boundary point k = (0, 1, 0.5)", "distance_to_the_next_conduction_band_of_its_spin_eV": 0.0, "hole_mass_mₑ": "over 50", "hole_masses_by_direction_mₑ": {"at 5° from a": "over 50", "along b": "over 50", "at 5° from the normal to the ab plane": "over 50"}, "hole_density_of_states_mass_mₑ": 27, "effective_density_of_valence_states_at_300_K_per_cm3": 3.6e+21, "valence_top_at": "zone-boundary point k = (0, 1, 0)", "distance_to_the_next_valence_band_of_its_spin_eV": 0.82}, "structure": {"cell": {"a": 8.226, "b": 14.247, "c": 9.275, "beta": 107.21}, "sites": [["Cs", "2a", 0, 0, 0], ["Cs", "4g", 0, 0.3361, 0], ["Ce", "4h", 0, 0.167, 0.5], ["Ac", "2d", 0, 0.5, 0.5], ["Te", "4i", 0.2231, 0, 0.6985], ["Te", "8j", 0.2382, 0.3285, 0.6998]], "relaxed_in": "r²SCAN+rVV10", "starting_structure": "a calculated one from the Alexandria database"}, "ground_state": {"method": "r²SCAN+rVV10", "program": "dft", "energy_above_hull_meV_per_atom": 2, "magnetic_order": "antiferromagnetic"}, "notes_on_the_results": {"notes": ["Electrons, whose edge lies at the zone-boundary point k = (0, 1, 0.5): 22.4 mₑ along a, 22.5 along b and over 230 normal to the ab plane, with a harmonic mean of 32.1. Their density-of-states mass, with all bands and valleys, is 24.4 mₑ. At the edge's own wavevector, the next band of its spin lies 0.04 eV higher. Among the states within 0.1 eV of the edge, that vertical distance falls to zero.", "The valence band comes within 0.02 eV of its top at the zone-boundary point k = (0, 1, 0.5) too.", "Holes, whose edge lies at the zone-boundary point k = (0, 1, 0): 7400 mₑ at 5° from a, 8100 along b and 16000 at 5° from the normal to the ab plane, with a harmonic mean of 9400. Their band comes within 0.02 eV of that edge at the zone-boundary point k = (0, 1, 0.5), where the gap counts as direct. Their density-of-states mass, with all bands and valleys, is 27.4 mₑ. At the edge's own wavevector, the next band of its spin lies 1.09 eV lower. Among the states within 0.1 eV of the edge, that vertical distance falls to about 0.82 eV.", "HSE06 puts the conduction bottom at zone-boundary point k = (0, 1, 0), so the electrons' masses may differ from these.", "HSE06 puts the valence top at Γ, so the holes' masses may differ from these.", "The gap of these bands, 1.08 eV, is well under HSE06's, 2.33, so their edges may be other states than the real ones, or have other shapes.", "The conduction band may be cerium's 4f, which r²SCAN misplaces.", "The remaining notes are on the crystal's structure and ground state.", "Beside the open 4f shell of trivalent Ce, the gap in r²SCAN+rVV10 usually opens at the 4f levels, and one of this size was typically a third of HSE06's in our tests."], "on_the_method": {"known_error": "We have no test on magnets or on bands as narrow as its electrons' and holes', whose masses depend strongly on the functional, and whose real carriers often hop as small polarons."}}, "run_times": {"this_property": ["r²SCAN+rVV10 single point with band energies, 7 runs (12 atoms, 84 k-points, spin-polarised): from 1.9 min (bands at 1 k-point) to 5.8 min (bands at 258 k-points) on 16 vCPUs, summing to 26 min.", "BoltzTraP2, band interpolation and Boltzmann transport (12 atoms, 12 bands, 437 irreducible k-points): 13 s on 4 vCPUs (Intel Xeon).", "Together these used 6.8 vCPU-hours."]}}